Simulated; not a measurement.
{"formula": "LiScI4", "space_group": "C2/m", "property": "relaxed structure and formation energy", "method": {"name": "r²SCAN+rVV10", "program": "our DFT code", "known_error": "On layered crystals in our tests, it missed measured formation enthalpies by 0.08 eV per atom and volumes by 1.9% on average. Its competing phases and elements may have used any of our builds. Put on one zero, their energies agreed within 0.13 meV per atom in nine of ten, but about one magnetic run in fifty ended in another state."}, "notes": ["A learned potential took the relaxation's first steps, and DFT finished it. No distortion of lower symmetry was looked for, except any that an order of spins or orbitals brings, so the crystal may be unstable against one.", "The values with spin–orbit coupling rest on a further run, with no atom moved. All the others leave it out. In our tests on six compounds, our DFT code and VASP differed by 0.01 eV per atom on average in the coupling's effect on the formation energy.", "The hull is built from a list of measured and predicted phases of these elements, in the same method. Most of those were relaxed by a learned potential and then loosely by DFT, which in a few left the potential's cell as it was.", "In our tests the cohesive energies of 22 transition metals missed by 0.4 eV per atom on average, and a compound carries its elements' errors in proportion.", "A label such as I1 counts that element's sites, in the structure's order.", "The formation energy is relative to bcc Li, hcp Sc (ferromagnetic in r²SCAN+rVV10, unlike the real metal; the moments lower that metal by about 40 meV per Sc atom) and solid I₂.", "Our list of phases has no other structure of this formula, so none was compared.", "The gap of a halide in r²SCAN+rVV10 is typically 25 to 35% too narrow, by our tests.", "With spin–orbit coupling a gap in r²SCAN+rVV10 is usually too narrow, so it needn't be nearer the real one than the gap without."], "structure": {"cell": {"a": 15.391, "b": 4.155, "c": 7.219, "beta": 117.82}, "sites": [["Li", "2a", 0, 0, 0], ["Sc", "2d", 0, 0.5, 0.5], ["I", "4i", 0.1257, 0, 0.784], ["I", "4i", 0.3813, 0, 0.7043]], "relaxed_in": "r²SCAN+rVV10", "before_relaxation": {"source": "a calculated one from the Alexandria database", "space_group": "C2/m", "cell": {"a": 16.531, "b": 4.19, "c": 7.353, "beta": 114.29}, "sites": [["Li", "2a", 0, 0, 0], ["Sc", "2d", 0, 0.5, 0.5], ["I", "4i", 0.1139, 0, 0.7621], ["I", "4i", 0.393, 0, 0.721]]}}, "values": {"formation_energy_eV_per_atom": -1.402, "energy_above_hull_meV_per_atom": 11, "cohesive_energy_eV_per_atom": 3.34, "band_gap_eV": 1.81, "gap_is_direct": false, "least_direct_gap_eV": 1.84, "density_g_per_cm3": 4.55, "volume_Å3_per_atom": 34.03, "magnetic_order": "none", "formation_energy_with_spin_orbit_eV_per_atom": -1.385, "band_gap_with_spin_orbit_eV": 1.51, "least_direct_gap_with_spin_orbit_eV": 1.51, "dimensions_of_bonding": 2, "is_polar": false, "nearest_neighbours_Å": {"Sc–I": 2.83, "Li–I": 2.93}, "neighbours": {"Li": "6 I (4 at 2.93 and 2 at 3.00 Å) [LiI₆ octahedron]", "Sc": "6 I (2 at 2.83 and 4 at 2.93 Å) [ScI₆ octahedron]", "I1": "2 Sc at 2.93 Å and 1 Li at 3.00 Å", "I2": "1 Sc at 2.83 Å and 2 Li at 2.93 Å"}, "lowest_mixture_of_other_formulas": [{"formula": "ScI3", "space_group": "R-3", "share_of_atoms": 0.667, "formation_energy_eV_per_atom": -1.437, "structure_is_by_analogy": true}, {"formula": "LiI", "space_group": "Fm-3m", "share_of_atoms": 0.333, "formation_energy_eV_per_atom": -1.365, "structure_is_from": "the Materials Project"}], "energy_above_that_mixture_meV_per_atom": 11}, "notes_on_the_results": {"notes": ["Through its 6 I, Li shares edges with 2 Li and 4 Sc. Through its 6 I, Sc shares edges with 4 Li and 2 Sc.", "The strongest bonds, judged by their lengths, form layers, and the shortest contact between those is I–I at 4.19 Å.", "No moments survive from a start with parallel spins.", "The band gap is indirect, from the zone-boundary point k = (0, 0, 0.5) to Γ. The least direct gap lies at Γ. Here k is in the reciprocal axes of the conventional cell."]}, "run_times": {"relaxation_and_ground_state": ["The learned potential PET-MAD, first guess at the structure, which DFT may not use (6 atoms): 17 s on 4 vCPUs (AMD EPYC).", "Our DFT code, r²SCAN+rVV10 single point, 2 runs (6 atoms): 5 s (36 k-points) and 11 s (48 k-points, spin-polarised) on 4 vCPUs (Intel Xeon).", "Our DFT code, r²SCAN+rVV10 relaxation (6 atoms, 48 k-points, 7 steps): 14 s on 4 vCPUs (Intel Xeon).", "Our DFT code, r²SCAN+rVV10 relaxation (6 atoms, 200 k-points, 4 steps): 11 s on 16 vCPUs (AMD EPYC).", "Our DFT code, r²SCAN+rVV10 single point with band energies, 4 runs (6 atoms, 48 k-points): from 5 s (bands at 6 k-points) to 15 s (bands at 92 k-points) on 4 vCPUs (Intel Xeon), summing to 34 s.", "Our DFT code, r²SCAN+rVV10+SOC single point with band energies, 2 runs (6 atoms, 36 k-points): 7 s (bands at 12 k-points) and 7 s (with a search for the band edges over many further k-points) on 16 vCPUs (Intel Xeon).", "Together these used 12 vCPU-minutes."]}}